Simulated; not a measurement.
{"fragment": "C", "formula": "C", "covered_by": "Al*, 16 in the cell, or 13.8 a nm²", "face": "Al₃Sc(111)", "about": "Part of a network of reactions for the thermal atomic layer deposition of Al3Sc on itself. The slab was cut from the crystal at rev-vdW-DF2's lattice (a = 4.094 Å), and is 7.3 Å thick, with its lowest 50% of atoms held and Al and Sc outermost. In rev-vdW-DF2 it had the lowest surface energy of 9 endings of 5 low-index faces that aren't polar, each in its smallest cell, at chemical potentials midway between those of the film's equilibria with its two neighbouring solids. In rev-vdW-DF2's tests of this slab with Cl, CO and an adatom, a finer k-mesh than the energies' moved an energy of adsorption by up to 0.03 eV (2.3%), a wider cell (where the site was the same) by 0.04 eV (2.8%), and more held layers by 0.11 eV (7.6%), where the percentages are of those energies' mean size.", "method": "Plane-wave PAW DFT in our DFT code. rev-vdW-DF2 made the structures and vibrations, from starts that learned potentials proposed, and r²SCAN+rVV10, optB88-vdW and RPBE are single points on those structures. optB88-vdW is close kin to rev-vdW-DF2, so their agreement shows little. RPBE has no dispersion, so it binds large fragments too weakly, to the slab and to each other. A star marks what is adsorbed. Energies are electronic, with no zero-point energy unless they say so. PET-MAD ran with D3 dispersion. The slab is Al48Sc16, with its lowest 32 atoms held, in a cell of 1.16 nm² by 22.5 Å, with a dipole correction. Its k-mesh is 2×2 shifted for structures and 3×3 shifted for energies, which are extrapolated from a Gaussian smearing of 0.2 eV. Each energy had a search for lower electronic states. rev-vdW-DF2's also tested for a magnet, and the other methods have spin only where it found one. In a bond or a structure the slab's atoms are marked (s) and the layer's (l), and z is from the slab's highest atom under the layer alone. Atoms count as bonded within 1.22 times the sum of their covalent radii plus 0.1 Å, and hollows of different stacking aren't told apart. Wavenumbers are with the slab held still, so by the reduced mass the stretch of a bond to one of its atoms is too low, by up to about half where that atom is much the lighter. The layer is held still too, so the stretch of a heavy atom's bond to one of its light atoms can be several times too low. The layer serves as the surface. Its atoms stay near their places in the lowest arrangement found in which all touch the slab, and none of the slab's moves by over about 1.8 Å. Each energy is taken against that layer alone. Whatever the equation names is added to the whole layer. Whether such a layer would form, or last at a process's temperature, isn't tested here.", "the_layer_alone_in_rev-vdW-DF2": {"copies_by_their_bonds": {"Al to 2 Al and 1 Sc": 12, "Al to 3 Al": 4}, "contacts_of_bonding_length_between_copies": {"Al–Al": 48}}, "known_errors": ["Against 9 binding energies of H, O and small molecules on Ru, Rh and Ir, derived from measurements, the mean absolute error was 0.33 eV (29% of the mean size) in rev-vdW-DF2, 0.49 (43%) in r²SCAN+rVV10, 0.33 (29%) in optB88-vdW and 0.29 (25%) in RPBE. In rev-vdW-DF2, all of them were too strong. RPBE's error is mostly that of NH₃ and two alkanes, which it binds too weakly or not at all. In rev-vdW-DF2, 7 differences between them of over 0.2 eV (0.61 on average) were 25% off, and 100% had the right sign. So rev-vdW-DF2 missed our pass mark (0.2 eV and 25%, with differences under 50% off and 85% right in sign). Trends between faces are barely tested. No measured case had a halogen, a precursor or a large ligand, or was on Mo or a compound.", "That check is of clean faces. Among spectators only two values were checked, water's binding among O on Ru and CO's barrier to burning among O on Rh (with 0.44 of a layer, against the measured 0.5), and the mean absolute error was 0.18 eV (20% of the mean size) in rev-vdW-DF2, 0.33 (37%) in r²SCAN+rVV10, 0.18 (21%) in optB88-vdW and 0.27 (30%) in RPBE. These are too few for a pass.", "A lower arrangement may exist. A fragment that is no step's reactant has seldom had such a start.", "Of 161 random states and tops on covered faces, a search twice as long from another seed found one lower by over 0.1 eV for 29 (18%), by 1.12 eV at most, and only a higher one for 25. It found one for 1 of the 2 that had none.", "In 14 random cases with no spin in the narrower cells, VASP's r²SCAN+rVV10 gave the saddles' heights over their two ends within 0.008 eV of this program's on average (1.0% of their mean size), and 0.04 eV at worst."], "search": "The learned potential PET-MAD relaxed 32 starts. Another learned potential relaxed the lowest again, with more starts. DFT relaxed 3 of the proposed structures.", "reaction": "CH4(g) → C* + 2 H2(g)", "its_energy_eV": {"covered": {"rev-vdW-DF2": 1.32, "r²SCAN+rVV10": 1.38, "optB88-vdW": 1.18, "RPBE": 1.8, "range": "0.62 eV, 44% of their mean size (0.20 eV without RPBE)", "signs": "agree"}, "clean": {"rev-vdW-DF2": 1.32, "r²SCAN+rVV10": 1.51, "optB88-vdW": 1.24, "RPBE": 1.84}}, "rise_from_the_clean_face_eV": {"rev-vdW-DF2": 0.0, "r²SCAN+rVV10": -0.13, "optB88-vdW": -0.06, "RPBE": -0.04, "range": "0.13 eV, of values near zero (0.13 eV without RPBE)", "signs": "too near zero to tell"}, "in_rev-vdW-DF2": {"bonded": "C to 3 Al and 1 Sc", "bonded_on_the_clean_face": "C to 4 Al and 2 Sc", "bonds_to_the_slab_Å": {"C1–Al(l)": [1.93, 1.93, 1.93], "C1–Sc(s)": [2.44]}, "bader_charge_e": -2.57, "work_function_eV": {"the_layer_alone": 4.29, "with_it": 4.29}, "wavenumbers_cm-1": "265 652 661", "structure_Å": "C1 0.00 0.00 2.53; Sc(s) -0.01 0.00 0.09; Al(l) -1.67 0.96 2.43; Al(l) 1.65 0.98 2.42; Al(l) -0.02 -1.92 2.42"}, "doubts": ["Some of these results are doubtful; see the notes after them."], "notes_on_the_results": {"doubts": ["C* on the clean face has an atom of C sunk below the slab's outer ones, and lies 0.60 eV in rev-vdW-DF2 under its lowest pose without that. Sites under a face weren't sought, so another face's or fragment's may have been missed."]}, "run_times": ["a search for a fragment's layers with the learned potential PET-MAD (84 atoms): 1,716 s on 16 vCPUs (AMD EPYC).", "anneals by molecular dynamics, and relaxations with a learned potential, and not DFT (80 atoms): 52 s on one shared H100.", "relaxations with a learned potential, and not DFT, 2 runs (80 to 81 atoms): 1 to 5 s each on one shared H100.", "rev-vdW-DF2 relaxation of a slab in our DFT code, 7 runs (80 to 81 atoms): 34 to 53 s each on 16 vCPUs (AMD EPYC, Intel Xeon).", "rev-vdW-DF2 single point on a slab in our DFT code, with a search for lower electronic states, 4 runs (80 to 81 atoms): 34 to 259 s each on 16 vCPUs (AMD EPYC, Intel Xeon).", "a search for a fragment's poses with the learned potential PET-MAD (81 atoms): 103 s on 16 vCPUs (Intel Xeon).", "r²SCAN+rVV10 single point on a slab in our DFT code, with a search for lower electronic states, 2 runs (80 to 81 atoms): 71 to 152 s each on 16 vCPUs (AMD EPYC, Intel Xeon).", "optB88-vdW single point on a slab in our DFT code, with a search for lower electronic states, 2 runs (80 to 81 atoms): 29 to 42 s each on 16 vCPUs (AMD EPYC, Intel Xeon).", "RPBE single point on a slab in our DFT code, with a search for lower electronic states, 2 runs (80 to 81 atoms): 19 to 33 s each on 16 vCPUs (AMD EPYC).", "rev-vdW-DF2 force constants of an adsorbate by finite differences in our DFT code (81 atoms): 297 s on 16 vCPUs (Intel Xeon)."]}